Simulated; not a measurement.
{"material": "amorphous C₃₅Si₃₅B₃₀ at 2.308 g/cm³", "nominal_atomic_percent": {"B": 30.0, "C": 35.0, "Si": 35.0}, "how_its_cells_were_made": "Learned potentials (NEPs) cooled 6 melts of about 100 atoms (starting temperature 3100 to 3300 K) at 7.1 to 120 K/ps, at the stated density. Of several coolings of each, the amorphous one of lowest energy was annealed by the learned potential PET-MAD. The amorphous ones were 6 from the NEP fitted to PBEsol. VASP, in r²SCAN+rVV10 without spin, then relaxed each glass's atoms at 0 K. Springs hindered gas molecules from forming while it was hot. The density is an input. So fast a quench leaves far more dangling bonds than a real film has, and the composition may really crystallise or unmix.", "cells": 6, "density": {"method": "It's an input.", "g_per_cm3": 2.31}, "pressure": {"method": "The static pressure at that density, in r²SCAN+rVV10 by our DFT code.", "known_error": "It was within 1.5 GPa of VASP's in 19 films. It depends on the quench, and isn't a prediction of a deposited film's stress.", "gpa": -6.5}, "thermal_conductivity": {"method": "Calculated by the harmonic theory of Allen and Feldman, in r²SCAN+rVV10 without spin, by our plane-wave PAW DFT code. That relaxed each cell's atoms again at its volume, to 0.003 eV/Å, and found its force constants by perturbation theory, at 500 eV and the k-point (¼, ¼, ¼). They were interpolated to 4×4×4 wavevectors, with the long-ranged forces of the Born charges. Those forces are left out in cells 1, 3 and 4, where the filled and empty levels at that k-point, which may be a defect's, lie within 0.5 eV, and the levels there are smeared by 0.05 eV. A mode's diffusivity sums its couplings to the others by the heat flux, and we gave that sum's delta function a Gaussian's standard deviation of 1.7 to 1.8 meV, which is four spacings of the lower half of the modes. The modes have Bose–Einstein statistics, and the structure is frozen at every temperature. Anharmonicity, the long free paths of sound waves, any electrons' heat and a film's interfaces are left out.", "known_error": "It failed its check, and can read far too low. For 17 films of silicon nitride, silicon and carbon at room temperature, it gave a median 0.7 of the measured value, and 0.4 to 1.0 for eight in ten. It told them apart no better than one constant does. Hydrogenated silicon came out at a third of the measured value, and a bulk diamond-like carbon at under a tenth. Three carbon films read 0.8 to 1.5 at room temperature, and 0.4 to 0.9 at 100 K.", "numerical_tests": "In tests on ten networks' cells, more k-points moved the value at 300 K by 1% or less, and the Born charges' forces by up to 3%. Twice the atoms raised silicon's by 11%. VASP's force constants, with our own sum, agreed within about 1% in one cell.", "cautions": ["Some of these results are doubtful; see the notes after them."], "at_300_k_w_per_m_k": 1.02, "its_standard_error_over_the_cells": 0.02, "by_cell_at_300_k_w_per_m_k": {"1": 1.04, "2": 1.07, "3": 1.06, "4": 0.989, "5": 1.0, "6": 0.974}, "thermal_diffusivity_at_300_k_mm2_per_s": 0.522, "by_temperature_w_per_m_k": {"100 K": 0.424, "150 K": 0.659, "200 K": 0.827, "250 K": 0.942, "300 K": 1.02, "400 K": 1.12, "500 K": 1.18, "600 K": 1.21}, "notes_on_the_results": {"cautions": ["In every cell, halving or doubling the Gaussian changes the value at 100 K by 17 to 20%."]}}, "minimum_thermal_conductivity": {"method": "Cahill and Pohl's formula, for comparison, with the speeds of sound from Voigt's averages of VASP's r²SCAN+rVV10 elastic constants. For those a learned potential proposed how the ions follow a strain.", "known_error": "For 17 films, the value at 300 K was a median 0.75 of the measured one, and 0.55 to 1.5 for eight in ten. It told them apart no better than one constant does.", "longitudinal_and_transverse_speeds_km_per_s": [9.58, 5.91], "at_300_k_w_per_m_k": 1.5, "at_high_temperature_w_per_m_k": 2.2}, "thermodynamics": {"method": "Our harmonic sums over the same r²SCAN+rVV10 modes of our DFT code, at constant volume.", "known_error": "They weren't checked against measurements. They leave out anharmonicity, expansion, the glass transition and the configurational entropy.", "heat_capacity_j_per_g_k": {"100 K": 0.199, "150 K": 0.39, "200 K": 0.569, "250 K": 0.724, "300 K": 0.85, "400 K": 1.03, "500 K": 1.15, "600 K": 1.22}, "vibrational_entropy_at_300_k_j_per_k_and_mole_of_atoms": 10.8, "zero_point_energy_mev_per_atom": 103.0}, "vibrations": {"method": "Our sums over the same harmonic r²SCAN+rVV10 modes and Allen–Feldman diffusivities of our DFT code, with the cells pooled. A participation ratio is 1 where all atoms share a mode's energy equally.", "known_error": "They weren't checked against measurements. In four cells of various glasses, VASP's wavenumbers agreed within about 5 cm⁻¹ (root mean square). So small a cell describes the lowest band poorly, and overstates a localised mode's participation ratio.", "columns": ["per cent of the modes", "their mean diffusivity in mm²/s", "per cent of the conductivity at 300 K", "their mean participation ratio at Γ", "per cent of the infrared intensity at Γ, by the Born charges of cells 2, 5 and 6"], "by_wavenumber_per_cm": {"0 to 100": [0.9, 3.289, 9.4, 0.12, 0.0], "100 to 200": [6.8, 1.037, 22.0, 0.3, 1.4], "200 to 300": [12.9, 0.701, 26.1, 0.38, 2.0], "300 to 400": [13.9, 0.571, 20.5, 0.41, 3.0], "400 to 500": [13.1, 0.4, 11.8, 0.41, 4.7], "500 to 600": [11.7, 0.241, 5.4, 0.37, 7.2], "600 to 700": [10.7, 0.139, 2.3, 0.25, 11.4], "700 to 800": [10.3, 0.113, 1.4, 0.19, 16.7], "800 to 900": [8.0, 0.103, 0.8, 0.17, 16.9], "900 to 1000": [4.9, 0.059, 0.2, 0.11, 10.9], "1000 to 1100": [3.4, 0.055, 0.1, 0.09, 13.1], "1100 to 1200": [1.9, 0.023, 0.0, 0.06, 4.4], "1200 to 1300": [0.8, 0.005, 0.0, 0.03, 2.3], "1300 to 1400": [0.2, 0.003, 0.0, 0.03, 1.4], "1400 to 1500": [0.3, 0.003, 0.0, 0.02, 1.5], "1500 to 1600": [0.2, 0.003, 0.0, 0.02, 1.2], "1600 to 1700": [0.1, 0.011, 0.0, 0.02, 1.0], "1700 to 1800": [0.1, 0.004, 0.0, 0.02, 0.9]}}, "dielectric_response": {"method": "Perturbation theory in r²SCAN+rVV10 by our DFT code, on a shifted 2×2×2 mesh, with the ions' part from the harmonic modes at Γ. One soft mode can dominate that part in a cell, so these are medians over cells 2, 5 and 6.", "known_error": "These weren't checked against measurements, and defect levels in a quenched cell's gap can inflate them. In 16 cells the electronic constant was a median 7% above that of a method in VASP, and the static one 11%.", "electronic_dielectric_constant": 11.3, "static_dielectric_constant": 15.7, "mean_born_charges_e": {"B": 0.76, "C": -2.54, "Si": 1.9}}, "run_times": ["r²SCAN+rVV10 relaxation, perturbation theory and Allen–Feldman sums in our DFT code, 3 runs (100 atoms): 440 to 579 s each on 16 vCPUs (AMD EPYC).", "r²SCAN+rVV10 relaxation, perturbation theory with a field and Allen–Feldman sums in our DFT code, 3 runs (100 atoms): 600 to 645 s each on 16 vCPUs (AMD EPYC, Intel Xeon)."]}